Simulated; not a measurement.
{"material": "amorphous Zr₀.₈Sr₀.₂O₁.₈ on GaN", "family": "amorphous insulators on GaN and silicon carbide", "design": {"channel": "GaN", "host": "Zr", "guest": "Sr", "share": 0.2, "nitrogen": 0}, "what": "one cell of amorphous Zr₀.₈Sr₀.₂O₁.₈", "formula": "Sr7Zr28O63", "method": "Quenched from the melt with the learned potential PET-MAD, which also gave the vibrations, and relaxed with its cell in r²SCAN (our DFT code). The gap with vibrations is from one snapshot, so its difference from the gap at rest is noisy. A gap is at Γ. It passes over one filled level for every 20 anions, and up to as many empty ones that are spread over fewer than ten atoms. The optical permittivity is from r²SCAN in VASP.", "check_against_measurements": {"summary": "Barriers for holes were compared with 18 photoemission values from three groups, mostly of simple oxides on GaN. A change of insulator within one group's values was 0.63 eV off, against 1.03 eV for predicting no change, but among the metal oxides alone it was hardly better than predicting no change. Barriers for electrons failed the same check (1.6 eV off, no better than no change), and oxynitrides, the interface's own dipole and the other properties are unchecked.", "properties": {"barrier for holes": {"bar": "missed, with an error in a change of 0.63 eV, where 0.5 was allowed and predicting no change gives 1.03", "least_change_taken_as_resolved": "0.65 eV"}}, "failed": {"barrier for electrons": "an error in a change of 1.63 eV, against a bar of 0.50 and 1.60 for predicting no change"}}, "known_limit": "Against 12 measured cases on GaN and SiC, ten of this method's conduction edges were within about 0.8 eV, as often high as low. MgO's was about 3 eV too low, and that of an oxide of Al and Ti 1.5 eV too high. So a change in the barrier for electrons between insulators was no better than predicting none.", "caveats": ["By our own rule, a cell is partly crystallised if its cations' strongest Bragg peak is over half a perfect crystal's. Glassy ones have 0.15 to 0.4 of it, and some lie between.", "The hybrid's gaps of these glasses can miss those of real films by about 2 eV either way. Silica's is 9.9 eV against a measured 8.9 (Afanas'ev and Stesmans, 2000), and MgO's barriers on GaN are 2.3 eV for holes and 0.1 for electrons, against a measured 1.2 and 2.8 (Supardan and colleagues, 2019)."], "quench_ps": 14.4, "partly_crystallised": false, "density_g_cm3": 5.001, "optical_permittivity_zz": 4.042, "gap_ev": {"r2scan": 4.254, "hse06": 5.332, "dielectric_dependent_pbe0": 6.072, "dielectric_dependent_pbe0_with_vibrations": 5.757}, "cations": {"Sr": {"anions_around": 6.571, "median_bond_angstrom": 2.572}, "Zr": {"anions_around": 6.536, "median_bond_angstrom": 2.138}}, "largest_force_left_ev_angstrom": 0.035, "structure_from_learned_potential": {"lattice_angstrom": [[11.126, 0.0, 0.0], [0.0, 11.126, 0.0], [0.0, 0.0, 11.126]], "sites_fractional": [["O", 0.4409, 0.3287, 0.3556], ["O", 0.9208, 0.4692, 0.4966], ["O", 0.3279, 0.5914, 0.0141], ["O", 0.0803, 0.1998, 0.5681], ["Sr", 0.6558, 0.5107, 0.1529], ["Zr", 0.4088, 0.6138, 0.8508], ["O", 0.2457, 0.1396, 0.118], ["Zr", 0.237, 0.0879, 0.4985], ["Zr", 0.2438, 0.5894, 0.6177], ["O", 0.9501, 0.1988, 0.3104], ["O", 0.1177, 0.0293, 0.884], ["Zr", 0.7655, 0.2194, 0.6978], ["O", 0.6628, 0.0376, 0.7036], ["O", 0.3946, 0.9772, 0.5566], ["O", 0.7418, 0.3976, 0.7901], ["Sr", 0.7817, 0.1385, 0.1754], ["O", 0.2567, 0.4899, 0.7921], ["O", 0.443, 0.5693, 0.6505], ["Zr", 0.8847, 0.3491, 0.9397], ["Zr", 0.9413, 0.638, 0.086], ["O", 0.8172, 0.9762, 0.3263], ["O", 0.2147, 0.2014, 0.3638], ["Zr", 0.49, 0.0948, 0.676], ["O", 0.5854, 0.2829, 0.6653], ["Zr", 0.2848, 0.871, 0.6771], ["Zr", 0.4086, 0.22, 0.1962], ["Zr", 0.7692, 0.9924, 0.8563], ["O", 0.5849, 0.1697, 0.2788], ["Sr", 0.1849, 0.4267, 0.9963], ["O", 0.1284, 0.8069, 0.2293], ["O", 0.8656, 0.5809, 0.2378], ["O", 0.3797, 0.9797, 0.7962], ["O", 0.476, 0.764, 0.9412], ["Sr", 0.0581, 0.6119, 0.3727], ["Zr", 0.5411, 0.0059, 0.3763], ["Zr", 0.9793, 0.9057, 0.3143], ["Zr", 0.2228, 0.7179, 0.0877], ["O", 0.7301, 0.3804, 0.3252], ["Zr", 0.7666, 0.5357, 0.4249], ["O", 0.612, 0.9423, 0.2154], ["O", 0.6174, 0.8525, 0.4327], ["Zr", 0.6742, 0.7376, 0.9264], ["Zr", 0.6121, 0.2881, 0.4292], ["Zr", 0.0355, 0.9322, 0.0211], ["Zr", 0.2696, 0.3907, 0.3881], ["O", 0.656, 0.6462, 0.332], ["O", 0.2348, 0.9125, 0.0359], ["O", 0.7957, 0.252, 0.524], ["O", 0.888, 0.026, 0.986], ["O", 0.2662, 0.3493, 0.1945], ["O", 0.7328, 0.3468, 0.036], ["O", 0.9781, 0.4977, 0.9396], ["O", 0.2801, 0.7206, 0.7766], ["O", 0.0858, 0.3874, 0.3411], ["O", 0.078, 0.6335, 0.609], ["Zr", 0.5869, 0.3009, 0.9175], ["Sr", 0.7779, 0.8582, 0.5791], ["O", 0.142, 0.9684, 0.3914], ["O", 0.3003, 0.7568, 0.5462], ["Zr", 0.0563, 0.1308, 0.7399], ["O", 0.1553, 0.9939, 0.6439], ["O", 0.3662, 0.814, 0.196], ["O", 0.7894, 0.6159, 0.9865], ["O", 0.7374, 0.61, 0.6017], ["O", 0.1125, 0.5846, 0.1419], ["O", 0.9399, 0.2747, 0.7772], ["O", 0.5987, 0.6207, 0.8154], ["O", 0.4395, 0.0554, 0.0609], ["O", 0.2743, 0.5655, 0.4121], ["O", 0.4802, 0.4263, 0.8335], ["O", 0.3474, 0.196, 0.61], ["O", 0.4939, 0.3146, 0.0713], ["O", 0.7951, 0.8152, 0.8041], ["O", 0.8913, 0.0584, 0.7141], ["O", 0.4459, 0.1915, 0.8423], ["O", 0.6346, 0.7401, 0.1151], ["Zr", 0.3347, 0.3341, 0.7357], ["Zr", 0.6094, 0.4921, 0.6791], ["O", 0.2564, 0.4014, 0.5763], ["O", 0.7189, 0.1761, 0.8804], ["O", 0.3733, 0.0455, 0.3197], ["O", 0.0053, 0.2812, 0.062], ["Zr", 0.3016, 0.0804, 0.9319], ["O", 0.0579, 0.0286, 0.1771], ["Zr", 0.4998, 0.8827, 0.0798], ["Zr", 0.1007, 0.2342, 0.2108], ["Zr", 0.2413, 0.9618, 0.2227], ["Sr", 0.9155, 0.5871, 0.7356], ["O", 0.6035, 0.4612, 0.4958], ["O", 0.2148, 0.2332, 0.8347], ["O", 0.8952, 0.821, 0.1529], ["O", 0.0626, 0.7548, 0.9847], ["Sr", 0.4695, 0.6734, 0.4402], ["O", 0.6448, 0.9243, 0.9612], ["O", 0.8927, 0.7697, 0.4036], ["Zr", 0.7285, 0.804, 0.2676], ["Zr", 0.9673, 0.2976, 0.4575], ["O", 0.58, 0.1198, 0.5051]]}, "structure_after_r2scan": {"lattice_angstrom": [[11.031, -0.124, 0.009], [-0.124, 11.441, 0.01], [0.009, 0.01, 10.988]], "sites_fractional": [["O", 0.4471, 0.3334, 0.3453], ["O", 0.9194, 0.4636, 0.4949], ["O", 0.3262, 0.5977, 0.013], ["O", 0.0814, 0.1987, 0.5628], ["Sr", 0.6486, 0.5136, 0.1491], ["Zr", 0.4107, 0.6185, 0.8484], ["O", 0.243, 0.1363, 0.1185], ["Zr", 0.2407, 0.0902, 0.4964], ["Zr", 0.258, 0.5895, 0.6092], ["O", 0.9493, 0.197, 0.3089], ["O", 0.1138, 0.0329, 0.886], ["Zr", 0.7656, 0.2183, 0.6979], ["O", 0.6584, 0.0412, 0.7108], ["O", 0.3978, 0.9799, 0.5577], ["O", 0.7438, 0.3982, 0.785], ["Sr", 0.7835, 0.1262, 0.1712], ["O", 0.2582, 0.4915, 0.787], ["O", 0.4514, 0.5784, 0.649], ["Zr", 0.8812, 0.3444, 0.9408], ["Zr", 0.9379, 0.637, 0.0855], ["O", 0.8202, 0.9708, 0.3226], ["O", 0.2239, 0.2044, 0.3616], ["Zr", 0.4867, 0.0976, 0.6858], ["O", 0.5831, 0.2678, 0.6985], ["Zr", 0.2846, 0.8722, 0.6714], ["Zr", 0.4094, 0.2159, 0.1944], ["Zr", 0.7686, 0.9979, 0.8579], ["O", 0.5858, 0.1653, 0.2771], ["Sr", 0.1825, 0.4337, 0.9977], ["O", 0.1282, 0.8057, 0.2331], ["O", 0.8649, 0.578, 0.2417], ["O", 0.3746, 0.9801, 0.7996], ["O", 0.4774, 0.7682, 0.9401], ["Sr", 0.0596, 0.6073, 0.3708], ["Zr", 0.5418, 0.0098, 0.3874], ["Zr", 0.9811, 0.8986, 0.3183], ["Zr", 0.2201, 0.7215, 0.0854], ["O", 0.7302, 0.3853, 0.3169], ["Zr", 0.7658, 0.5337, 0.4218], ["O", 0.606, 0.941, 0.2228], ["O", 0.615, 0.8577, 0.4391], ["Zr", 0.6748, 0.7446, 0.9319], ["Zr", 0.6153, 0.2883, 0.4187], ["Zr", 0.0323, 0.9286, 0.02], ["Zr", 0.2743, 0.3909, 0.3812], ["O", 0.6536, 0.6482, 0.3408], ["O", 0.2314, 0.9113, 0.035], ["O", 0.7933, 0.251, 0.5211], ["O", 0.8864, 0.0223, 0.9932], ["O", 0.2647, 0.3454, 0.187], ["O", 0.7265, 0.3591, 0.0305], ["O", 0.971, 0.4947, 0.9439], ["O", 0.2864, 0.7228, 0.7704], ["O", 0.0886, 0.3829, 0.3402], ["O", 0.0894, 0.6236, 0.5986], ["Zr", 0.5875, 0.3013, 0.9085], ["Sr", 0.7715, 0.8279, 0.5886], ["O", 0.1422, 0.9711, 0.3919], ["O", 0.3014, 0.7602, 0.5381], ["Zr", 0.0591, 0.137, 0.7391], ["O", 0.158, 0.998, 0.6452], ["O", 0.3632, 0.8128, 0.1988], ["O", 0.7822, 0.6218, 0.9939], ["O", 0.7489, 0.6077, 0.6051], ["O", 0.112, 0.5886, 0.1419], ["O", 0.943, 0.283, 0.7694], ["O", 0.6021, 0.6265, 0.8199], ["O", 0.4331, 0.0505, 0.0684], ["O", 0.279, 0.5631, 0.4044], ["O", 0.4809, 0.43, 0.8332], ["O", 0.3454, 0.1954, 0.6143], ["O", 0.492, 0.3057, 0.0674], ["O", 0.7936, 0.827, 0.8124], ["O", 0.8906, 0.0681, 0.7197], ["O", 0.4348, 0.1912, 0.8521], ["O", 0.6278, 0.744, 0.122], ["Zr", 0.3327, 0.3354, 0.7361], ["Zr", 0.6149, 0.5017, 0.6831], ["O", 0.2697, 0.4023, 0.5712], ["O", 0.7326, 0.1829, 0.8899], ["O", 0.3723, 0.0426, 0.3262], ["O", 0.0042, 0.2778, 0.0609], ["Zr", 0.296, 0.0807, 0.9336], ["O", 0.0571, 0.0208, 0.1776], ["Zr", 0.4989, 0.8864, 0.0802], ["Zr", 0.1022, 0.2308, 0.2083], ["Zr", 0.2414, 0.9607, 0.2223], ["Sr", 0.9351, 0.5393, 0.7151], ["O", 0.6144, 0.4457, 0.5073], ["O", 0.2068, 0.2378, 0.8324], ["O", 0.8921, 0.8143, 0.1563], ["O", 0.0588, 0.7543, 0.9849], ["Sr", 0.4466, 0.7033, 0.3931], ["O", 0.6454, 0.9292, 0.9694], ["O", 0.8921, 0.767, 0.408], ["Zr", 0.7253, 0.8071, 0.2719], ["Zr", 0.9668, 0.2954, 0.4556], ["O", 0.5762, 0.1323, 0.5099]]}, "run_times": ["r²SCAN and HSE06 on the channel's crystal in our DFT code (4 atoms): 11 s on 16 vCPUs (Intel Xeon).", "melt, quench and vibrations of the glass with PET-MAD, 6 runs (98 atoms): 1,783 to 4,442 s each on 4 vCPUs (AMD EPYC).", "r²SCAN relaxation of the glass in our DFT code, 6 runs (98 atoms): 86 to 854 s each on 16 vCPUs (AMD EPYC).", "levels of the glass in our DFT code, once with HSE06 and twice with dielectric-dependent PBE0, 6 runs (98 atoms): 192 to 297 s each on 16 vCPUs (AMD EPYC, Intel Xeon).", "melt and quench of the insulator on the channel with PET-MAD, 10 runs (275 atoms): 1,484 to 3,300 s each on 16 vCPUs (AMD EPYC).", "r²SCAN relaxation of the stack in our DFT code, 10 runs (365 atoms): 308 to 702 s each on 16 vCPUs (AMD EPYC, Intel Xeon)."]}